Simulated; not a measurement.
{"formula": "Li2MnO3", "space_group": "C2/m", "property": "band gap", "method": {"name": "HSE06, without phonons or spin–orbit coupling", "program": "dft", "known_error": "In our tests on 44 magnetic insulators of 3d metals, HSE06 missed the measured gap, mostly an edge of absorption, by 0.7 eV on average, and was usually too wide."}, "notes": ["Whether the gap is direct is judged in the zone of the magnetic cell, which is twice as large as the crystal's primitive cell and folds its bands.", "Excitations within a partly filled d shell can absorb light far below this gap.", "The remaining notes are on the crystal's structure and ground state.", "r²SCAN+U can choose the wrong magnetic order, or give one to a crystal that really has none."], "caution": "The crystal's structure or ground state is in some doubt; see the notes after the results.", "structure": {"cell": {"a": 4.919, "b": 8.507, "c": 5, "beta": 109.42}, "sites": [["Li", "2a", 0, 0, 0], ["Li", "2d", 0, 0.5, 0.5], ["Li", "4g", 0, 0.3389, 0], ["Mn", "4h", 0, 0.1671, 0.5], ["O", "4i", 0.2191, 0, 0.7272], ["O", "8j", 0.2461, 0.1785, 0.2761]], "relaxed_in": "r²SCAN+U (U = 1.7 eV on Mn)", "starting_structure": "a measured one from the Crystallography Open Database"}, "values": {"band_gap_eV": 4.2, "gap_type": "indirect, but nearly direct", "least_direct_gap_eV": 4.23, "sizes_of_the_largest_moments_within_atomic_spheres_μB": {"Mn": 2.63}}, "measured": ["The measured optical gap is about 2.03 eV, at an unstated temperature, from the optical absorption edge, taken here to be of the form with space group C2/m (Tamilarasan et al., Journal of Materials Chemistry C, 2015).", "A measured optical gap includes the effect of vibrations, which usually narrow it, by as much as 1 eV in the widest gaps. The exciton's binding lowers it too, and only some calculations include that. It can lie above a calculated one where the gap is indirect or forbidden, or where it is read from a Tauc plot, which depends on the kind of transition that is assumed.", "Measured: band gap 2.17 eV (powder, diffuse reflectance).", "Measured: ordered moment 2.296 μB (single crystal, for Mn, 10 K, single-crystal neutron diffraction).", "Measured: ordered moment 2.345 μB (for Mn, 6 K, neutron powder diffraction)."], "ground_state": {"method": "r²SCAN+U", "program": "dft", "energy_above_hull_meV_per_atom": 0, "band_gap_eV": 2.94, "magnetic_order": "antiferromagnetic", "kind_of_order_is_decided_in_this_method": false}, "notes_on_the_results": {"notes": ["The remaining notes are on the crystal's structure and ground state.", "The magnetic order is undecided, since the lowest states are too close to rank with confidence.", "The gap depends on the order: in r²SCAN+U and on the same k-points, another state, with a net moment of 3.0 μB per formula unit, has a gap that is 0.29 eV narrower."]}, "run_times": {"this_property": ["HSE06 single point with band energies (24 atoms, 45 k-points, bands at 8 k-points, spin-polarised): 43 s on 16 vCPUs (AMD EPYC)."]}}